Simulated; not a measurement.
{"capacitor": "A film of wurtzite Al₀.₆₇Sc₀.₃₃N (0001), 6 cation planes thick, at the polar bulk's lattice, between W(110) electrodes", "model": "It's a periodic stack at 0 K, which starts as one domain with abrupt, coherent interfaces, though the search may move their outermost anions. One slab of the electrode joins the film's top to the next image's bottom, which shorts the capacitor. The cell's area is 82.9 Å², each plane has 9 of the film's cations, and the electrodes are strained onto it. The alloy is one ordered arrangement, with the same composition in every layer, and its rarer cations in zigzag chains of neighbours across the film, so its gap can differ from a random alloy's. Unless a change is named, the film starts stoichiometric, in whole bilayers. Polarisation is counted from the flat, layered form's, so it points to the metal-polar face.", "method": "Plane-wave PAW DFT in VASP 6.6.1 at 520 eV, with 3 irreducible k-points, Gaussian smearing of 0.15 eV and no spin. For each face the learned potential PET-MAD proposed structures, from a basin-hopping search of the registry and the outermost atoms' places, at one orientation of the electrode. Where it found several low ones, they were ranked by three DFT steps each, in a film of 6 cation planes whose middle was held as in the bulk. The whole stack's atoms and its third cell vector were then relaxed in r²SCAN+rVV10, with PET-MAD proposing the steps. Every other method is a single point on that structure. A barrier is the distance from the Fermi level to the film's band edge, extrapolated to its outermost cations along the straight line of the electrostatic potential at its middle's atoms, whose slope is the field. In a polar (001) fluorite that line is fitted with a tail from each face, which falls to 31% a plane, so its field is the one that the middle would have without the faces' distortions. r²SCAN+rVV10's edges are those of a crystal that repeats the film's middle, on a Γ-centred mesh and without spin–orbit coupling. Each other method's edges are those, moved by its difference from r²SCAN+rVV10 in the bulk. r²SCAN+rVV10, PBEsol, LDA and RPBE, whose gaps are too small, are each self-consistent in the whole stack, as is TASK, whose gap is wider. The values with HSE06's edges keep r²SCAN+rVV10's potential and Fermi level in the stack. The polarisation is the Berry phase of the crystal that repeats the middle, and the displacement field adds the electrons' response to the film's field, by PBEsol's optical permittivity. A layer's offset is null where it lacks a fifth or more of the bulk's anions. A contact is a pair within 1.2 times the sum of its covalent radii, and isn't a bond where anions lie between two metals.", "known_errors": "These ideal interfaces miss our marks against measured ones, which are rough, oxidised and full of defects. Our 52 barriers with HSE06's edges are a mean of 0.6 eV (28%) off, counting three that we couldn't calculate as wholly wrong, and their changes between electrodes 0.47 eV (94%), with 71% of signs right. In GaN the Fermi level always came out too near the valence band, by up to 1.2 eV. In our own tests, HSE06 in the whole stack differed from its edges alone by a mean of 0.15 eV, and by up to 0.7 (25%). An electrode twice as thick moved two stacks' barriers by up to 0.07 eV (3%), and Quantum ESPRESSO matched VASP's PBEsol barriers to a mean of 0.01 eV (under 1%). The barriers' changes on switching also miss our mark. Eight are a mean of 0.7 eV (130%) from measured ones, which is worse than guessing no change. SrRuO₃'s screening length on BaTiO₃ is 2.1 and 3.4 times two measured ones. An electrode twice as thick moved two stacks' changes by 0.05 eV (14 and 10%). Faces of nearly the same energy can have very different barriers, and the search can miss a lower one. Between HfO₂, Hf₀.₅Zr₀.₅O₂ and ZrO₂ on one electrode, beyond the usual shift between those films, 30% of the barriers differed by over 0.25 eV (14% of their mean), and the worst by 2.5 eV, which can reverse the change on switching. So such a difference may come from the face that was found, and not from the film or electrode.", "doubts": ["Some of these results are doubtful; see the notes after them."], "the_film's_bulk": {"lattice": "stress-free", "atoms_in_its_cell": 12, "that_cell's_r²SCAN+rVV10_edges_A": [5.636, 5.657, 4.96], "angles_deg": [90.0, 90.0, 119.9], "gaps_eV": {"r²SCAN+rVV10": 3.28, "PBEsol": 2.8, "LDA": 2.75, "RPBE": 2.94, "TASK": 3.93, "HSE06": 4.2}, "the_polar_phase's_r²SCAN+rVV10_polarisation_across_the_film_uC_per_cm2": 106.3, "its_PBEsol_optical_permittivity": 5.7}, "the_electrodes": {"crystal": "bcc W", "face": "W(110)", "r²SCAN+rVV10_bulk_a_b_c_A": [3.153, 3.153, 3.153], "principal_strains_to_fit_the_film_percent": [3.2, -4.7], "atomic_planes": 5, "atoms_in_its_first_plane": {"W": 12}}, "on_switching": {"about": "The downward state is the upward one inverted. Each polarity has its own lowest interfaces, so these include any change in their bonding or registry, which a real electrode may not follow. The effective screening length is ε₀ times the barrier's change over the displacement field's, and is negative where that bonding outweighs the imperfect screening."}, "polarised_upwards": {"outcome": "It stays polar, with 104% of the bulk's polarisation across its middle.", "between_the_outermost_cation_planes_A": 12.49, "barriers_at_the_bottom_and_top_eV": {"HSE06's edges on r²SCAN+rVV10's line-up": {"for_electrons": [1.23, 1.84], "for_holes": [3.0, 2.38]}, "r²SCAN+rVV10": {"for_electrons": [0.89, 1.51], "for_holes": [2.42, 1.81]}, "PBEsol": {"for_electrons": [0.67, 1.23], "for_holes": [2.16, 1.59]}, "LDA": {"for_electrons": [0.63, 1.18], "for_holes": [2.14, 1.59]}, "RPBE": {"for_electrons": [0.75, 1.34], "for_holes": [2.21, 1.63]}, "TASK": {"for_electrons": [1.22, 1.88], "for_holes": [2.73, 2.08]}, "PBEsol_on_a_finer_k-mesh": {"for_electrons": [0.67, 1.22], "for_holes": [2.16, 1.6]}}, "r²SCAN+rVV10_in_the_middle": {"upward_polarisation_of_its_structure_at_no_field_uC_per_cm2": 110.2, "upward_displacement_field_uC_per_cm2": 112.6, "strain_across_the_film_percent": 0.5}, "r²SCAN+rVV10_cation_planes_from_the_bottom": {"height_A": [0.0, 2.49, 4.99, 7.48, 9.97, 12.49], "cations'_offset_above_their_layer's_anions_A": [0.55, 0.53, 0.53, 0.53, 0.52, 0.56], "that_offset_in_the_bulk_A": [0.5, 0.5, 0.5, 0.5, 0.5, 0.5], "states_at_the_Fermi_level_per_eV_and_cation": [0.046, 0.0045, 0.00079, 0.0012, 0.0091, 0.042], "cations'_mean_Bader_charge_e": [2.18, 2.22, 2.22, 2.22, 2.22, 2.08]}, "r²SCAN+rVV10_interfaces": {"bottom": {"outermost_cations_to_the_electrode's_first_plane_A": 2.57, "that_plane's_buckling_A": 0.25, "outermost_non-metals'_heights_beyond_those_cations_A": {"N": [0.14, 0.27, 0.42, 0.47, 0.63, 0.68, 0.7, 0.73, 0.91]}, "contacts_from_the_film_to_the_electrode": [{"pair": "N–W", "per_nm2": 18.1, "shortest_and_mean_A": [2.05, 2.31]}, {"pair": "Al–W", "per_nm2": 18.1, "shortest_and_mean_A": [2.68, 3.05]}, {"pair": "Sc–W", "per_nm2": 15.7, "shortest_and_mean_A": [2.71, 3.31]}], "Bader_charge_of_the_electrode's_nearer_half_e_per_nm2": 3.36, "outermost_non-metals'_mean_Bader_charges_e": {"N": -2.0}, "search": "PET-MAD relaxed 192 structures, and DFT tried 4. In J/m² over the chosen one they had 0.00, 0.02, 0.15, 0.16 in r²SCAN+rVV10, roughly, and 0.00, 0.16, 0.21, 0.25 on PET-MAD."}, "top": {"outermost_cations_to_the_electrode's_first_plane_A": 2.61, "that_plane's_buckling_A": 0.37, "outermost_non-metals'_heights_beyond_those_cations_A": {"N": [-0.66, -0.62, -0.61, -0.6, -0.57, -0.56, -0.55, -0.54, -0.32]}, "contacts_from_the_film_to_the_electrode": [{"pair": "N–W", "per_nm2": 1.2, "shortest_and_mean_A": [2.7, 2.7]}, {"pair": "Al–W", "per_nm2": 19.3, "shortest_and_mean_A": [2.75, 3.03]}, {"pair": "Sc–W", "per_nm2": 18.1, "shortest_and_mean_A": [2.79, 3.52]}], "Bader_charge_of_the_electrode's_nearer_half_e_per_nm2": -3.78, "outermost_non-metals'_mean_Bader_charges_e": {"N": -2.21}, "search": "PET-MAD relaxed 192 structures, and DFT tried 4. In J/m² over the chosen one they had 0.01, 0.00, 0.28, 0.30 in r²SCAN+rVV10, roughly, and -0.11, 0.00, 0.14, 0.14 on PET-MAD."}}, "r²SCAN+rVV10_structure": {"formula": "Sc18N54Al36W60", "cell_A": [[5.636, 0.0, 0.0], [-2.818, 14.715, 0.0], [-1.648, -2.892, 26.603]], "only_these_atoms_are_printed": "those from 0.7 Å inside the outermost cations' planes to 3.7 Å outside", "atoms_x_y_z_A": "W 5.02 0.54 -2.72; W 0.69 10.19 -2.69; W 2.34 7.74 -2.67; W -1.33 12.59 -2.65; W 1.41 5.38 -2.60; W 0.50 2.84 -2.57; W 4.33 5.24 -2.54; W 3.35 10.23 -2.52; W 1.47 12.77 -2.52; W 2.22 0.26 -2.48; W 3.18 2.82 -2.47; W -0.57 7.81 -2.47; N 4.66 1.89 -0.91; N 1.79 3.13 -0.73; N 1.80 6.68 -0.70; N -1.25 11.64 -0.68; N 1.99 9.76 -0.63; N 1.64 12.83 -0.47; N -0.97 8.02 -0.42; N 2.05 0.06 -0.27; Sc 2.75 14.61 -0.15; N -0.82 4.93 -0.14; Sc -0.13 9.86 -0.05; Sc 2.77 4.92 -0.01; Al 2.86 1.70 0.00; Al -0.12 13.03 0.02; Al 0.02 3.28 0.03; Al 2.84 8.12 0.03; Al 2.68 11.42 0.05; Al 0.05 6.56 0.09; N 0.10 6.66 11.83; N 2.91 7.97 11.88; N 0.08 12.90 11.88; N 0.04 3.10 11.90; N 2.82 1.77 11.92; N 2.93 11.61 11.93; N 2.66 4.86 11.94; N 2.58 14.71 11.95; N -0.15 9.78 12.18; Sc -0.90 4.91 12.40; Sc -0.96 14.67 12.46; Sc 1.98 9.78 12.46; Al 4.61 1.64 12.49; Al 1.88 6.49 12.49; Al 1.82 3.27 12.52; Al -0.94 8.08 12.52; Al 1.85 13.06 12.52; Al -0.93 11.48 12.57; W -0.25 9.75 14.87; W 1.72 14.69 15.01; W -2.14 12.24 15.07; W 0.67 12.29 15.08; W -0.16 2.46 15.09; W 2.67 2.35 15.09; W 3.48 4.91 15.12; W 1.63 7.37 15.14; W -1.19 7.32 15.16; W 0.73 4.93 15.16; W 2.58 9.77 15.23; W -1.14 14.66 15.24"}}, "notes_on_the_results": {"doubts": ["The film is too thin for its middle to be clear of its faces' distortions. "]}, "run_times": ["r²SCAN+rVV10 relaxation of the film's bulk crystal in VASP (12 atoms): 1,844 s on 32 vCPUs (AMD EPYC).", "r²SCAN+rVV10, PBEsol, LDA, RPBE, TASK band edges of the film's bulk crystal in VASP (12 atoms): 82 s on 32 vCPUs (Intel Xeon).", "HSE06 band edges of the film's bulk crystal in VASP (12 atoms): 927 s on 32 vCPUs (AMD EPYC).", "r²SCAN+rVV10 Berry phases and PBEsol optical permittivity of the film's bulk crystal in VASP (12 atoms): 672 s on 32 vCPUs (AMD EPYC).", "r²SCAN+rVV10 relaxation of an electrode's bulk crystal in VASP (2 atoms): 181 s on 16 vCPUs (AMD EPYC).", "search for an interface's structure with the learned potential PET-MAD, 2 runs (132 atoms): 449 to 758 s each on 32 vCPUs (AMD EPYC, Intel Xeon).", "first relaxation of a capacitor with the learned potential PET-MAD, 7 runs (168 atoms): 27 to 51 s each on 8 vCPUs (AMD EPYC).", "r²SCAN+rVV10 relaxation of a capacitor in VASP, with steps from PET-MAD, 9 runs (168 atoms): 2,080 to 6,997 s each on 32 vCPUs (AMD EPYC, Intel Xeon).", "r²SCAN+rVV10 single point of a capacitor in VASP, with Bader charges by critic2 (168 atoms): 2,462 s on 32 vCPUs (Intel Xeon).", "PBEsol, LDA, RPBE single points of a capacitor in VASP (168 atoms): 1,633 s on 32 vCPUs (AMD EPYC).", "PBEsol single point of a capacitor in VASP (168 atoms): 706 s on 32 vCPUs (Intel Xeon).", "r²SCAN+rVV10 single point of a capacitor with spin in VASP (168 atoms): 2,220 s on 32 vCPUs (Intel Xeon).", "TASK single point of a capacitor in VASP (168 atoms): 1,030 s on 32 vCPUs (AMD EPYC).", "r²SCAN+rVV10 band edges and Berry phase of a crystal that repeats the film's middle in VASP (12 atoms): 122 s on 32 vCPUs (AMD EPYC)."]}